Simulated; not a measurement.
{"formula": "Zr3N", "space_group": "Cmme", "property": "plasma frequency and Fermi velocity", "method": {"name": "r²SCAN", "program": "The DFT code and BoltzTraP2 26.3.1", "known_error": "In our tests on 28 metals, its plasma frequencies missed the measured ones by 13% in the median and were mostly too high, most of all in the magnets Fe and FeSn, at 1.7 and 2.6 times the measured."}, "notes": ["BoltzTraP2 interpolated the bands from 2247 irreducible k-points. The sums over the Fermi surface are at 300 K, without spin–orbit coupling. The plasma frequency is Drude's, unscreened. All electrons are taken to have one mean free path λ, which isn't calculated. Correlations that make electrons heavier are left out."], "structure": {"cell": {"a": 4.568, "b": 13.799, "c": 9.167}, "sites": [["Zr", "4g", 0, 0.25, 0.1162], ["Zr", "4g", 0, 0.25, 0.6334], ["Zr", "8m", 0, 0.0801, 0.38], ["Zr", "8m", 0, 0.0871, 0.8775], ["N", "8m", 0, 0.0823, 0.6248]], "relaxed_in": "r²SCAN", "starting_structure": "a calculated one from the Alexandria database"}, "values": {"plasma_frequency_eV": 2.33, "rms_fermi_velocity_1e5_m_per_s": 2.63, "resistivity_times_mean_free_path_1e-16_ohm_m2": 26.2, "lowest_plasma_frequency_eV": 2.16, "highest_plasma_frequency_eV": 2.6, "resistivity_times_mean_free_path_along_best_axis_1e-16_ohm_m2": 21.8, "resistivity_times_mean_free_path_along_worst_axis_1e-16_ohm_m2": 29.3}, "ground_state": {"method": "r²SCAN", "program": "dft", "energy_above_hull_meV_per_atom": 62, "magnetic_order": "none"}, "notes_on_the_results": {"notes": ["The plasma frequency is 2.60 eV along a, 2.19 along c and 2.16 along b, with a root mean square of 2.33. On their own k-mesh, these sums have 0.54 states per eV and atom at the Fermi level.", "The resistivity times λ is 21.8 × 10⁻¹⁶ Ω m² along a, 28.8 along c and 29.3 along b, with a harmonic mean of 26.2."]}, "run_times": {"this_property": ["r²SCAN single point with band energies, 10 runs (16 atoms, 144 k-points): from 13 s (bands at 56 k-points) to 56 s (bands at 1,124 k-points) on 16 vCPUs (AMD EPYC), summing to 5.5 min.", "BoltzTraP2, band interpolation and Boltzmann transport, 5 runs (16 atoms, 10 bands): from 3 s (56 irreducible k-points) to 24 s (2,247 irreducible k-points) on 4 vCPUs (AMD EPYC), summing to 39 s.", "Together these used 91 vCPU-minutes."]}}